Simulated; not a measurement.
{"formula": "B6P", "space_group": "R-3m", "property": "band gap under pressure", "method": {"name": "r²SCAN, from cells of slightly less and more volume with the shape and atoms relaxed, at 0 K", "program": "dft", "known_error": "In our tests of r²SCAN on nine mostly stiff crystals without moments, the gap's dE/d ln V was on average 1.0 eV from the measured one and its dE/dP 7 meV per GPa, though a soft crystal's error per GPa can be many times that."}, "notes": ["The remaining notes are on the crystal's structure and ground state.", "The gap in r²SCAN is typically 20 to 30% too narrow, by our tests."], "caution": "Some of these results are doubtful; see the notes after them.", "values": {"gap_slope_with_pressure_meV_per_GPa": 7.2, "gap_slope_with_log_volume_eV": -1.48, "least_direct_gap_slope_with_log_volume_eV": -0.26, "hydrostatic_bulk_modulus_GPa": 207}, "measured": ["The measured bulk modulus is 192 ± 11 GPa, at 300 K, by x-ray diffraction under pressure, on a powder (Solozhenko et al., arXiv:1612.05384, 2016).", "Crystals usually soften as they warm, so a modulus that is measured at room temperature tends to lie below the true one at 0 K.", "Measured: bulk modulus 192 GPa (rhombohedral, alpha-boron related, powder, 300 K, synchrotron X-ray diffraction in diamond anvil cell)."], "structure": {"cell": {"a": 5.98, "c": 11.829}, "sites": [["B", "18h", 0.1046, 0.8954, 0.3826], ["B", "18h", 0.1555, 0.8445, 0.5284], ["P", "6c", 0, 0, 0.0948]], "relaxed_in": "r²SCAN", "starting_structure": "a calculated one from the Materials Project"}, "ground_state": {"method": "r²SCAN", "program": "dft", "energy_above_hull_meV_per_atom": 0, "band_gap_eV": 2.67, "magnetic_order": "none"}, "notes_on_the_results": {"notes": ["With 2% less and more volume (steps of 0.02 in ln V), and the shape and atoms relaxed, the pressure changes by +4.28 and −3.98 GPa, which is a bulk modulus of 207 GPa. Each 1% of volume changes a by 0.31% and c by 0.38%.", "The r²SCAN gap changes by +30 meV when squeezed and by −30 meV when stretched, so dE/d ln V is −1.48 eV and dE/dP is 7.2 meV per GPa.", "The least direct gap changes by +3 meV when squeezed and by −7 meV when stretched, so its dE/d ln V is −0.26 eV and its dE/dP is 1.3 meV per GPa. The two sides differ, so that slope is rough.", "A slope of under 1 eV in the volume is within the method's error, so even its sign is unsure."]}, "run_times": {"this_property": ["r²SCAN relaxation in a fixed cell, 5 runs (14 atoms, 7×7×7 k-mesh): from 4 s to 8 s (both of those: 2 steps) on 16 vCPUs, summing to 33 s.", "r²SCAN single point with band energies, 3 runs (14 atoms, 80 k-points, bands at 44 k-points): 4 s each on 4 vCPUs (Intel Xeon), summing to 12 s.", "Together these used 9.6 vCPU-minutes."]}}